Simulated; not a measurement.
{"formula": "Sr2GaSbO6", "space_group": "Fm-3m", "property": "refractive index and optical absorption", "method": {"name": "r²SCAN by independent particles, moved to HSE06's gap, without excitons, local fields, phonons or spin–orbit coupling", "program": "dft", "known_error": "In our tests on 54 crystals with direct gaps over 1.2 eV, it missed the refractive index measured below the gap by 3% on average, while Abbe numbers were about a quarter too high, and absorption near the edge was often only half the measured."}, "notes": ["If p, d or f levels of Sb form a band edge, spin–orbit coupling mixes them, which can brighten a weak or forbidden transition, though not one that parity forbids.", "The onsets share the error of HSE06's gap. In our tests on 31 oxides and halides of Zn, Cd, Ga, In, Ge, Sn or Sb, HSE06's gap was nearly always narrower than the measured one, by 0.55 eV on average.", "The remaining notes are on the crystal's structure and ground state.", "A real form can lie above another if it is made at high pressure or temperature. DFT can also misrank two forms, as r²SCAN puts rutile above anatase, and hcp Co above bcc.", "The gap in r²SCAN is typically 20 to 30% too narrow, by our tests."], "caution": "The crystal's structure or ground state is in some doubt; see the notes after the results.", "values": {"refractive_index_at_long_wavelengths": 1.91, "electronic_permittivity": 3.66, "refractive_index_at_589_nm": 1.95, "abbe_number": 36, "onset_of_direct_absorption_at_1_per_μm_eV": 3.8, "onset_above_band_gap_eV": 0.84, "onset_of_direct_absorption_at_10_per_μm_eV": 5.53, "direct_absorption_at_589_nm_per_μm": 0, "efficiency_of_an_ideal_solar_cell_0.5_μm_thick_by_direct_absorption_percent": 0.2}, "structure": {"cell": {"a": 7.875}, "sites": [["Sr", "8c", 0.25, 0.25, 0.25], ["Ga", "4a", 0, 0, 0], ["Sb", "4b", 0.5, 0.5, 0.5], ["O", "24e", 0.2501, 0, 0]], "relaxed_in": "r²SCAN", "starting_structure": "a calculated one from the Materials Project"}, "ground_state": {"method": "r²SCAN", "program": "dft", "energy_above_hull_meV_per_atom": 6, "magnetic_order": "none"}, "notes_on_the_results": {"notes": ["Every transition is moved up by 1.02 eV, which makes the least direct gap 2.96 eV, as in HSE06. That is also its band gap.", "The transition across r²SCAN's least direct gap, at Γ, is forbidden or nearly so: its Kane energy 2|p|²/m is under 0.01 eV. The first transition at that point whose mean Kane energy is 1 eV or more lies 0.82 eV higher.", "Direct absorption that is under 1 per μm, but can still matter in a thick piece, begins at the least direct gap of 2.96 eV.", "Up to 10 eV, the mean ε₂, smoothed, has peaks of 1.1 at 6.9 eV and 6.1 at 9.7 eV.", "Sunlight (AM1.5G) offers 2.1 mA/cm² above the band gap of 2.96 eV, of which a film 500 nm thick on a mirror, with no reflection at its front, absorbs 0.1. With only the radiative loss of a perfect absorber with that gap, a film's efficiency would be 0.2%.", "The remaining notes are on the crystal's structure and ground state.", "The crystal lies 6 meV per atom above another structure of this formula, one from the Materials Project in space group I4/m."]}, "run_times": {"this_property": ["HSE06 single point (10 atoms, 4×4×4 k-mesh): 6 s on 16 vCPUs (AMD EPYC).", "r²SCAN single point with independent-particle optics, 2 runs (10 atoms, 5×5×5 k-mesh): 4 s (1 k-point for the optics, 25 empty bands) and 33 s (39 empty bands) on 4 vCPUs (AMD EPYC).", "Together these used 4.1 vCPU-minutes."]}}